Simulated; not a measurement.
{"formula": "CaMgSi2O6", "space_group": "C2/c", "property": "relaxed structure and ground state", "method": {"name": "SCAN", "program": "VASP 6.6.1", "in_general": "The crystal is relaxed with density functional theory in VASP, a plane-wave PAW code, using SCAN, a meta-GGA functional, with spin. DFT starts from a learned potential's guess (PET-MAD or PET-OMat) where that lies near the starting structure, and from the starting structure too where the guess goes far. A few collinear magnetic orders are tried wherever a moment survives, and the relaxation keeps the starting symmetry unless such an order lowers it. All this is at 0 K, for perfectly ordered crystals, without zero-point energy, spin–orbit coupling, a Hubbard U or long-range dispersion forces. VASP gives the energies, forces and stresses, and our own optimiser moves the atoms and the cell, with the stress corrected for the finite cutoff."}, "values": {"volume_Å3_per_atom": 10.88, "density_g_per_cm3": 3.31, "formation_energy_eV_per_atom": -3.223, "band_gap_eV": 5.97, "least_direct_gap_eV": 5.97, "magnetic_order": "none"}, "structure": {"cell": {"a": 9.727, "b": 8.875, "c": 5.245, "beta": 106.02}, "sites": [["Ca", "4e", 0, 0.1996, 0.25], ["Mg", "4e", 0, 0.5911, 0.25], ["Si", "8f", 0.2136, 0.0936, 0.769], ["O", "8f", 0.1154, 0.4128, 0.1423], ["O", "8f", 0.1385, 0.2512, 0.6804], ["O", "8f", 0.1489, 0.017, 0.0018]], "relaxed_in": "SCAN", "starting_structure": "a measured one from the Crystallography Open Database", "before_relaxation": {"space_group": "C2/c", "cell": {"a": 9.74, "b": 8.917, "c": 5.25, "beta": 105.87}, "sites": [["Ca", "4e", 0, 0.1985, 0.25], ["Mg", "4e", 0, 0.5919, 0.25], ["Si", "8f", 0.2138, 0.0932, 0.7706], ["O", "8f", 0.1155, 0.4131, 0.1419], ["O", "8f", 0.1391, 0.2502, 0.6822], ["O", "8f", 0.1493, 0.0174, 0.0046]]}}, "measured": ["Measured at an unlisted temperature: a = 9.740 Å, b = 8.917 Å, c = 5.250 Å and β = 105.87° (Thompson and Downs, American Mineralogist, 2007; COD 1000007). The relaxed volume is 0.8% smaller. In the measured cell, the relaxed fractional coordinates put every atom within 0.02 Å of its measured place."], "notes_on_the_results": {"notes": ["Relaxed CaMgSi₂O₆: space group C2/c, 20 atoms in the primitive cell, 10.88 Å³ per atom, 3.31 g/cm³", "Neighbours: Ca has 8 O at 2.33 to 2.73 Å. Mg has 6 O (2 at 2.04, 2 at 2.05 and 2 at 2.11 Å) [MgO₆ octahedron, angles 83 to 94°]. Si has 4 O at 1.59 to 1.68 Å [SiO₄ tetrahedron, angles 104 to 118°]. O1 has 1 Si at 1.60 Å, 2 Mg at 2.05 and 2.11 Å and 1 Ca at 2.35 Å. O2 has 1 Si at 1.59 Å, 1 Mg at 2.04 Å and 1 Ca at 2.33 Å. O3 has 2 Si at 1.67 and 1.68 Å (136° apart) and 2 Ca at 2.55 and 2.73 Å. The shortest Ca–Si distance is 3.08 Å, Mg–Mg 3.08 Å, Si–Si 3.10 Å, Mg–Si 3.20 Å and Ca–Mg 3.21 Å.", "Formation energy: −3.223 eV per atom, from fcc Ca (space group Fm-3m), hcp Mg (space group P6_3/mmc), Si (space group Fd-3m) and O₂ molecules.", "Magnetism: no moments survive from a start with parallel spins.", "Band gap (SCAN): 5.97 eV, direct, at Γ."]}, "run_times": {"this_calculation": ["VASP, SCAN single point (20 atoms, 24 k-points, spin-polarised, light settings): 5.3 min on 4 vCPUs (AMD EPYC).", "VASP, SCAN single point (20 atoms, 108 k-points): 3.5 min on 16 vCPUs (Intel Xeon).", "The learned potential PET-OMat, finite-difference Hessian to precondition DFT's relaxation (20 atoms): 13 s on 4 vCPUs (AMD EPYC).", "VASP, SCAN relaxation (20 atoms, 24 k-points, 3 steps): 2.6 min on 16 vCPUs (Intel Xeon).", "VASP, SCAN single point with band energies (20 atoms, 45 k-points, bands at 111 k-points): 7.8 min on 16 vCPUs (AMD EPYC).", "Together these used 4.1 vCPU-hours."]}}